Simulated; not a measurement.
{"formula": "Sr3Cu2Cd2P4", "space_group": "P-3m1", "property": "electric field gradients and quadrupole couplings", "method": {"name": "r²SCAN", "program": "dft", "known_error": "In our tests on 74 crystals, 83 quadrupole couplings of various elements lay typically 10% from the measured ones, and within 25% four times in five, though small ones can be far off."}, "notes": ["The gradients are for atoms at rest. Vzz is the tensor's principal value of largest size. A coupling is the size of eQVzz/h, for the isotope's tabulated quadrupole moment Q (Stone, IAEA, INDC(NDS)-0833, 2021). A site's number counts its element's sites in the structure's order."], "structure": {"cell": {"a": 4.218, "c": 15.802}, "sites": [["Sr", "1a", 0, 0, 0], ["Sr", "2c", 0, 0, 0.2643], ["Cu", "2d", "1/3", "2/3", 0.1329], ["Cd", "2d", "1/3", "2/3", 0.5621], ["P", "2d", "1/3", "2/3", 0.3838], ["P", "2d", "1/3", "2/3", 0.8678]], "relaxed_in": "r²SCAN", "starting_structure": "a calculated one, made by putting other elements into a structure from the Materials Project or the Crystallography Open Database and relaxing it with the learned potential PET-OMat"}, "values": {"sites": {"Sr1": {"Vzz_1e21_V_per_m2": -1.8, "asymmetry": 0.0, "isotope": "87Sr", "quadrupole_coupling_size_MHz": 13.3, "highest_NQR_line_MHz": 2.22}, "Sr2": {"Vzz_1e21_V_per_m2": -1.2, "asymmetry": 0.0, "isotope": "87Sr", "quadrupole_coupling_size_MHz": 8.86, "highest_NQR_line_MHz": 1.48}, "Cu": {"Vzz_1e21_V_per_m2": 10.6, "asymmetry": 0.0, "Vzz_axis": "along c", "isotope": "63Cu", "quadrupole_coupling_size_MHz": 56.2, "highest_NQR_line_MHz": 28.1}, "Cd": {"Vzz_1e21_V_per_m2": 6.43, "asymmetry": 0.0}, "P1": {"Vzz_1e21_V_per_m2": 1.05, "asymmetry": 0.0}, "P2": {"Vzz_1e21_V_per_m2": -2.93, "asymmetry": 0.0}}}, "ground_state": {"method": "r²SCAN", "program": "dft", "energy_above_hull_meV_per_atom": 17, "magnetic_order": "none"}, "notes_on_the_results": {"notes": ["By Löwdin's projections, Cu's d orbitals hold 9.76 electrons, and dxy + dx²−y² − (dxz + dyz)/2 − dz² is −0.02, with z along the axis of Vzz. These counts move charge from anions to cations, so they compare only between sites with like neighbours, and to about 0.03 electron. A positive imbalance makes Vzz more positive, but uneven p orbitals, which aren't counted, often outweigh it.", "The remaining notes are on the crystal's structure and ground state.", "At its size, the gap in r²SCAN is typically 20 to 40% too narrow, by our tests, and can be under half the real one."]}, "run_times": {"this_property": ["r²SCAN single point with electric field gradients (11 atoms, 225 k-points): 21 s on 4 vCPUs (Intel Xeon).", "r²SCAN single point (11 atoms, 225 k-points): 27 s on 4 vCPUs (Intel Xeon).", "Together these used 3.2 vCPU-minutes."]}}